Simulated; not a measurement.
{"formula": "Y4Pt2Ag", "space_group": "R-3m", "property": "Bader charges", "method": {"name": "r²SCAN, with Bader's analysis of the density", "program": "our DFT code", "known_error": "In our tests on over 100 crystals, our DFT code's and VASP's mean charges of an element differed by 0.01 e in the median, and by about 0.3 e at most, in perchlorates, where our DFT code's match a calculation with all the electrons."}, "notes": ["Sites are numbered by element in the order of the structure's list, and are given only where an element's atoms differ by 0.05 e or more.", "A Bader charge is not an oxidation state: in a salt it's usually smaller, and in an alloy it also counts how the atoms share the space.", "Our own script averages the atoms' charges, and gives any maximum of the density on a bond between two like atoms of a non-metal or metalloid to those atoms.", "Electrons between the atoms, as in an electride, count as an atom's unless the density has a maximum there.", "The values leave out spin–orbit coupling."], "structure": {"cell": {"a": 4.944, "c": 24.053}, "sites": [["Y", "6c", 0, 0, 0.1277], ["Y", "6c", 0, 0, 0.3784], ["Pt", "6c", 0, 0, 0.2494], ["Ag", "3a", 0, 0, 0]], "relaxed_in": "r²SCAN", "starting_structure": "a calculated one from the Alexandria database"}, "values": {"mean_charges_e": {"Y": 1.61, "Pt": -2.63, "Ag": -1.19}, "charges_of_unlike_sites_e": {"Y1": 1.58, "Y2": 1.65}, "mean_basin_volumes_Å3": {"Y": 17.0, "Pt": 38.2, "Ag": 25.2}}, "ground_state": {"method": "r²SCAN", "program": "our DFT code", "energy_above_hull_meV_per_atom": 55, "magnetic_order": "none"}, "run_times": {"this_property": ["Our DFT code, r²SCAN single point with Bader charges (7 atoms, 500 k-points): 17 s on 4 vCPUs (AMD EPYC)."]}}